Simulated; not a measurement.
{"title": "On fluorinated rutile SnO₂(110), with 9.3 F per nm², one Sn atom takes 1 PEt₃", "sort": "ligand addition", "process": "A model of a step in thermal atomic layer etching. Materials and reagents are varied systematically, so this pair needn't be a known or workable etch.", "surface": "fluorinated rutile SnO₂(110), with 9.3 F per nm². The reacting atom is one of the top Sn atoms, chosen for its bonds to F. It starts with 5 O and 1 F as neighbours, of which 1 F is terminal.", "notation": "Each energy is that of its equation's right side less the left, so it's negative where energy is released. What isn't in square brackets is a gas. PEt₃ is triethylphosphine.", "series": [{"series": "On fluorides and fluorinated surfaces, a metal atom takes 1 PEt₃", "what_changes": "the surface", "here": "fluorinated rutile SnO₂(110), with 9.3 F per nm²"}, {"series": "On fluorinated rutile SnO₂(110), with 9.3 F per nm², one Sn atom takes 1 of a neutral base", "what_changes": "the ligand", "here": "PEt₃"}, {"series": "On fluorinated rutile SnO₂(110), with 9.3 F per nm², one Sn atom takes one PEt₃ after another", "what_changes": "their number", "here": 1}], "method": {"slab": "The slab was cut from the bulk crystal, with 4 trilayers, of which the lowest 2 are held. Some of the top layer's O were each exchanged for two F, at places that were sought with the learned potential PET-MAD and ranked in r²SCAN+rVV10. Its back has the same ending, which is held too. For this record DFT relaxed all but the 78 held atoms of the slab's 156 (Sn₄₈O₈₄F₂₄), in a periodic cell of 11.71 by 11.71 Å at 70° (1.29 nm²) that is 35 Å high.", "dft": "Plane-wave PAW DFT in our DFT code, with a cutoff of 570 eV (around which the plane waves fade out), the Γ point alone, Gaussian smearing of 0.02 eV and a dipole correction. Each gas is one molecule in a box, at the same cutoff. Structures were converged on r²SCAN+rVV10's own forces, to 0.03 eV/Å unless a doubt says otherwise, by our optimiser, in which a learned potential only chooses the next point. Each energy is then a single point with a search for lower electronic states, magnetic ones included. The values in HSE06-D3(BJ), rev-vdW-DF2, RPBE and ωB97M-V are such single points on r²SCAN+rVV10's structures, and not those methods' own minima or saddles. RPBE has no dispersion term, so can put a state that dispersion binds, as it does a large adsorbed molecule, far too high.", "search": "Each changed surface was searched with the potential PET-MAD-S 1.6, learned from r²SCAN without spin, with D3(BJ) added, in 768 relaxations from random starts, short hot dynamics, ligands placed anew and hops of anions. Only forms in which every ligand is whole and bonded to the reacting atom, and no other metal atom has moved by over 1.6 Å, were counted. Those counts include a deeper search, from new starts and with more moves of anions, for the surface without its Sn atom and 4 F. The vacancy was also searched without the limit on moves, which gained 0.1 eV at most. Molecules' shapes and spins were searched with the learned potential OrbMol-v2. DFT relaxed the lowest one or few of each, and its own lowest is given. A lower form may exist."}, "known_errors": ["This sort of step hasn't been checked against measurements on surfaces.", "A search with twice the effort and another seed led DFT to a form of one of the changed surfaces over 0.1 eV lower in 11 of 46 repeated cases (by up to 1.33 eV). Those repeats were made without any deeper search. On halides, slabs with 1.5 to 2.1 times the atoms changed 12 cases' energies by 0.076 eV on average (2.1% of their mean size), and by at most 0.22. VASP, on the same structures and where it found the same total moments, changed 26 cases' energies by 0.035 eV on average (1.3% of their mean size), and by at most 0.18. A finer k-mesh changed 24 cases' energies by 0.007 eV on average (0.2% of their mean size), and by at most 0.08.", "With two or more ligands on the atom, one search alone can miss a far lower form. ", "Molecules and crystals passed our check of the changes between like cases, against measured or tabulated enthalpies, which include the vibrations that these energies lack. r²SCAN+rVV10's mean errors, with their shares of the enthalpies' mean size, were 0.17 eV (5%) for 19 sublimations of halides, 0.10 eV (9%) for 13 gaseous dimers and adducts, 0.31 eV (33%) for 9 gas reactions that each exchange two to four F for Cl (half of it from InF₃ alone) and 0.33 eV (35%) for 4 reactions that form gaseous acetylacetonates. In the first two groups its values mostly lie above the enthalpies. On r²SCAN+rVV10's structures the four shares were 4, 8, 50 and 52% in HSE06-D3(BJ); 11, 10, 39 and 46% in rev-vdW-DF2; 43, 42, 41 and 53% in RPBE; 4, 5, 35 and 24% in ωB97M-V.", "Energies are electronic ones, extrapolated to no smearing, with no zero-point, thermal or entropy terms and no spin–orbit coupling. They hold for this slab and coverage, and the slab's size wasn't varied for this case.", "These are differences between minima. No barrier was calculated, nor any decomposition of the ligands, and each gas is the one written molecule, though some would condense or form larger ones."], "doubts": ["Binding on this face changes with the number of layers. On the bare slab, split water is bound about 0.1 eV (6%) more weakly than with five or six."], "values": [{"quantity": "energy for the atom to leave as its plain halide", "definition": "[the starting surface] → [the surface without its Sn atom and 4 F] + SnF₄", "eV": {"r²SCAN+rVV10": 5.96, "HSE06-D3(BJ)": 5.73, "rev-vdW-DF2": 4.69, "RPBE": 2.67, "ωB97M-V": 5.98}, "agreement": "The 4 methods with dispersion agree on the sign, and span 1.29 eV, or 22% of r²SCAN+rVV10's value. RPBE, without dispersion, has the same sign as r²SCAN+rVV10."}, {"quantity": "energy of the whole removal from this site", "definition": "[the starting surface] + PEt₃ → [the surface without its Sn atom and 4 F] + SnF₄(PEt₃)", "eV": {"r²SCAN+rVV10": 4.24, "HSE06-D3(BJ)": 4.11, "rev-vdW-DF2": 3.16, "RPBE": 1.56, "ωB97M-V": 4.45}, "agreement": "The 4 methods with dispersion agree on the sign, and span 1.29 eV, or 30% of r²SCAN+rVV10's value. RPBE, without dispersion, has the same sign as r²SCAN+rVV10."}], "notes": ["In 144 relaxations, from the site as it was prepared, the potential found no minimum for the Sn atom with 1 PEt₃ on it, or for a state on the way to it. Most often a ligand broke up or bonded to another atom than a metal's. So the values that need it aren't given."], "states": {"about": "All of these are r²SCAN+rVV10's, unless a key names another method. An atom's number is its place in the cell, and a bonded neighbour is any atom within about 1.3 times the sum of the covalent radii. A slab's gap and edges are those of the whole thin slab at its k-points, surface states and underside included, so they aren't the material's own. Where a molecule has no bound empty level, its LUMO is a state of its box. The dipole is the whole cell's, and is positive where its positive end is on top. Numbers differ from state to state. Positions are those of the reacting atom, its ligands and their bonded neighbours, or of the atoms around a vacancy, with the vacuum along +z.", "each": [{"state": "the starting surface", "formula": "Sn₄₈O₈₄F₂₄", "bonded_neighbours_Å": {"Sn139": "F151 1.90, O109 2.09, O123 2.09, O131 2.09, O127 2.09, O121 2.09"}, "bonds_that_tie_it_to_the_surface_Å": {"Sn139": [2.09, 2.09, 2.09, 2.09, 2.09]}, "bader_charges_e": {"Sn139": 2.65}, "gap_eV": {"r²SCAN+rVV10": 2.17, "HSE06-D3(BJ)": 3.29}, "band_edges_from_the_vacuum_eV": {"r²SCAN+rVV10": {"highest_filled": -9.93, "lowest_empty": -7.76}, "HSE06-D3(BJ)": {"highest_filled": -10.93, "lowest_empty": -7.64}}, "dipole_e_Å": -0.01, "positions_Å": "O109 7.16 0.92 16.07; O121 9.24 0.74 18.04; O123 6.62 -1.09 18.04; O127 5.08 1.10 18.04; O131 7.70 2.94 18.04; Sn139 7.16 0.92 18.15; F151 7.16 0.92 20.05"}, {"state": "PEt₃", "formula": "PC₆H₁₅", "other_starts_relaxed_by_dft_lie_higher_by_eV": [0.1], "bader_charges_e": {"P1": 1.51}}, {"state": "the surface without its Sn atom and 4 F", "formula": "Sn₄₇O₈₄F₂₀", "other_starts_relaxed_by_dft_lie_higher_by_eV": [0.21, 0.46], "bonded_neighbours_Å": {"O109": "Sn85 1.97, Sn90 1.98", "O121": "Sn135 1.94, Sn143 1.95", "O131": "Sn136 1.94, Sn143 1.95", "O123": "Sn139 1.95, Sn133 1.95", "O127": "Sn139 1.95, Sn134 1.95", "Sn139": "O123 1.95, O127 1.95, O110 2.01, O126 2.16, O129 2.16", "Sn143": "O131 1.95, O121 1.95, O111 2.01, O122 2.11, O132 2.11", "Sn133": "O123 1.95, O128 2.04, O117 2.05, O115 2.06, F144 2.09, F149 2.15"}, "gap_eV": {"r²SCAN+rVV10": 1.68, "HSE06-D3(BJ)": 2.74}, "dipole_e_Å": 1.01, "positions_Å": "O109 7.17 0.92 16.01; O121 9.44 0.78 18.42; O123 6.51 -1.29 18.44; O127 4.86 1.07 18.44; O131 7.81 3.11 18.42; Sn133 7.75 -2.73 18.02; Sn139 4.66 -0.83 18.03; Sn143 9.67 2.67 18.02"}, {"state": "SnF₄(PEt₃)", "formula": "SnPC₆H₁₅F₄", "other_starts_relaxed_by_dft_lie_higher_by_eV": [0.1], "bonded_neighbours_Å": {"Sn1": "F4 1.90, F5 1.94, F2 1.94, F3 1.94, P6 2.58"}, "bader_charges_e": {"Sn1": 2.53, "F2": -0.74, "F3": -0.74, "F4": -0.72, "F5": -0.74, "P6": 1.71}, "homo_lumo_gap_eV": {"r²SCAN+rVV10": 5.22, "HSE06-D3(BJ)": 6.1}, "positions_Å": "Sn1 9.22 11.50 10.31; F2 9.66 12.88 9.01; F3 7.38 10.92 10.52; F4 9.19 12.67 11.81; F5 10.67 10.39 10.97; P6 9.19 9.91 8.28; C7 10.56 10.25 7.13; C8 11.93 10.02 7.77; C9 9.32 8.18 8.83; C10 9.37 7.14 7.72; C11 7.63 10.07 7.34; C12 7.33 11.51 6.93; H13 10.44 11.29 6.83; H14 10.42 9.63 6.24; H15 12.71 10.30 7.06; H16 12.05 10.62 8.67; H17 12.08 8.98 8.04; H18 10.20 8.13 9.47; H19 8.46 8.01 9.49; H20 8.48 7.16 7.09; H21 9.45 6.14 8.14; H22 10.24 7.29 7.07; H23 7.69 9.41 6.47; H24 6.85 9.68 8.00; H25 7.23 12.15 7.81; H26 8.11 11.93 6.30; H27 6.39 11.54 6.38"}, {"state": "SnF₄", "formula": "SnF₄", "bonded_neighbours_Å": {"Sn1": "F5 1.88, F4 1.88, F2 1.88, F3 1.88"}, "bader_charges_e": {"Sn1": 2.72, "F5": -0.68}}]}, "run_times": ["r²SCAN+rVV10 relaxation in our DFT code, with the learned potential PET-MAD choosing the steps, 6 runs (151 to 156 atoms): 72 to 251 s each on 16 vCPUs (AMD EPYC, Intel Xeon).", "r²SCAN+rVV10 single point in our DFT code, with a search for lower electronic states, 6 runs (151 to 156 atoms): 98 to 173 s each on 16 vCPUs (AMD EPYC).", "search for low forms with the learned potential PET-MAD and D3(BJ), 5 runs (151 to 156 atoms): 1,569 to 5,797 s each on 16 vCPUs (AMD EPYC, Intel Xeon).", "search for low forms with the learned potential PET-MAD and D3(BJ) (156 atoms): 2,001 s on 32 vCPUs (Intel Xeon).", "rev-vdW-DF2 single point in our DFT code, with a search for lower electronic states, 3 runs (151 to 156 atoms): 67 to 197 s each on 16 vCPUs (AMD EPYC, Intel Xeon).", "RPBE single point in our DFT code, with a search for lower electronic states, 3 runs (151 to 156 atoms): 55 to 121 s each on 16 vCPUs (AMD EPYC, Intel Xeon).", "HSE06-D3(BJ) single point in our DFT code, with a search for lower electronic states (156 atoms): 15 s on one H200.", "ωB97M-V single point in our DFT code, with a search for lower electronic states (156 atoms): 35 s on one H200.", "search for a molecule's low forms with the learned potential OrbMol-v2, 3 runs (5 to 27 atoms): 13 to 61 s each on 8 vCPUs (AMD EPYC, Intel Xeon).", "r²SCAN+rVV10 relaxation of a molecule in our DFT code, with the learned potential OrbMol-v2 choosing the steps, 5 runs (5 to 27 atoms): 15 to 58 s each on 16 vCPUs (AMD EPYC).", "r²SCAN+rVV10 single point of a molecule in our DFT code, with a search for lower electronic states, 3 runs (5 to 22 atoms): 35 to 63 s each on 8 vCPUs (AMD EPYC).", "rev-vdW-DF2 single point of a molecule in our DFT code, with a search for lower electronic states, 2 runs (5 to 22 atoms): 20 to 40 s each on 8 vCPUs (AMD EPYC).", "RPBE single point of a molecule in our DFT code, with a search for lower electronic states, 2 runs (5 to 22 atoms): 10 to 18 s each on 8 vCPUs (AMD EPYC).", "HSE06-D3(BJ) single point of a molecule in our DFT code, with a search for lower electronic states, 2 runs (5 to 22 atoms): 10 to 15 s each on one H200.", "ωB97M-V single point of a molecule in our DFT code, with a search for lower electronic states, 2 runs (5 to 22 atoms): 13 to 21 s each on one H200.", "HSE06-D3(BJ) single point in our DFT code, with a search for lower electronic states, 2 runs (151 atoms): 732 to 964 s each on 16 vCPUs (AMD EPYC, Intel Xeon).", "ωB97M-V single point in our DFT code, with a search for lower electronic states, 2 runs (151 atoms): 1,204 to 1,850 s each on 16 vCPUs (AMD EPYC, Intel Xeon).", "r²SCAN+rVV10 single point of a molecule in our DFT code, with a search for lower electronic states, 2 runs (27 atoms): 74 to 89 s each on 16 vCPUs (Intel Xeon).", "rev-vdW-DF2 single point of a molecule in our DFT code, with a search for lower electronic states (27 atoms): 44 s on 16 vCPUs (Intel Xeon).", "RPBE single point of a molecule in our DFT code, with a search for lower electronic states (27 atoms): 25 s on 16 vCPUs (Intel Xeon).", "HSE06-D3(BJ) single point of a molecule in our DFT code, with a search for lower electronic states (27 atoms): 16 s on one H100.", "ωB97M-V single point of a molecule in our DFT code, with a search for lower electronic states (27 atoms): 34 s on one H100."]}